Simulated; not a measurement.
{"formula": "SrAu4In5", "space_group": "C2/m", "property": "orbital make-up of the electronic states", "method": {"name": "r²SCAN, with Löwdin's projections of the states", "program": "our DFT code", "known_error": "In our tests on 61 crystals, our DFT code and VASP agreed within 0.05 eV on a centre and 1 point on a share nine times in ten, but another choice of orbitals often changes a share by 10 to 60% of itself, and typically moves a centre by 0.1 eV, or by 0.3 for an early metal's d and 0.7 for a metal's p."}, "notes": ["Our DFT code projects the states on free atoms' orbitals, made orthogonal by Löwdin's method, and our own script averages over energy, so counts and shares are approximate.", "A shell's centre is the mean energy of the middle 80% of its filled states, over all its element's atoms, and its marks are the means around their 10% and 90% points. Its count includes its share of the bonds, so a formally empty shell has one too.", "Energies are from the Fermi level, and states are counted down to −12 eV, or −17 for In 5s and In 5p. A shell may have gaps between its marks, so its centre is a mean and needn't be a level. Weight in a distant band can pull a mark far out, and the centre too.", "Densities of states are of both spins, and are converged to about 5%, except beside narrow peaks and in dips. Those at the Fermi level are averaged over about 0.1 eV, so beside a steep edge they take in its tail.", "The rest of the states lies in shells that aren't named, such as most elements' outer s, or in no orbital, as between the atoms. Most metals' empty p shells aren't projected on, so their neighbours' counts and shares take in part of that weight.", "The empty d shell of Sr is projected on for the shares, and not for the counts.", "The d shell of Sr is wide enough to take in part of the neighbours' states, so its weight at the Fermi level can be too high.", "These states are calculated without spin–orbit coupling, which would split Au 5d and In 5p."], "structure": {"cell": {"a": 14.601, "b": 4.631, "c": 8.031, "beta": 112.36}, "sites": [["Sr", "2a", 0, 0, 0], ["Au", "4i", 0.2344, 0, 0.2453], ["Au", "4i", 0.4718, 0, 0.2953], ["In", "2c", 0, 0, 0.5], ["In", "4i", 0.3128, 0, 0.979], ["In", "4i", 0.3267, 0, 0.6125]], "relaxed_in": "r²SCAN", "starting_structure": "a calculated one from the Alexandria database"}, "values": {"filled_shells": {"Au 5d": {"electrons_per_atom": 9.6, "centre_eV": -4.86, "lower_mark_eV": -5.8, "upper_mark_eV": -3.9}, "In 5s": {"electrons_per_atom": 1.3, "centre_eV": -5.53, "lower_mark_eV": -8.5, "upper_mark_eV": -1.4}, "In 5p": {"electrons_per_atom": 2.2, "centre_eV": -3.19, "lower_mark_eV": -7.0, "upper_mark_eV": -0.5}}, "states_at_the_fermi_level_per_eV_per_atom": 0.29, "mean_states_per_eV_per_atom_in_ranges_from_the_fermi_level": {"−1.5 to 0 eV": 0.37, "−0.3 to 0 eV": 0.34, "0 to 0.3 eV": 0.29, "0 to 1.5 eV": 0.36}, "shares_at_the_fermi_level_percent": {"In 5p": 61, "Sr 4d": 9, "In 5s": 9, "Au 5d": 7, "the rest": 13}, "states_at_the_fermi_level_per_eV_per_atom_of_its_element": {"Sr 4d": 0.27, "Au 5d": 0.053, "In 5s": 0.053, "In 5p": 0.35}}, "ground_state": {"method": "r²SCAN", "program": "our DFT code", "energy_above_hull_meV_per_atom": 88, "magnetic_order": "none"}, "notes_on_the_results": {"notes": ["Within 1.5 eV of the Fermi level the density of states, per eV and atom and averaged over about 0.1 eV, is highest (0.44) at −0.80 eV. Within 1.5 eV of the Fermi level it is lowest (0.28) at +0.05 eV."]}, "run_times": {"this_property": ["Our DFT code, r²SCAN single point with density of states, 2 runs (10 atoms, 320 k-points, 2,025-point k-mesh for the density of states): 39 s to 2.0 min each on 16 vCPUs.", "Of these, the runs added for the analysis of the shells (methods run: r²SCAN) used 10 vCPU-minutes.", "Of these, the runs added for the analysis of the Fermi level (methods run: r²SCAN) used 32 vCPU-minutes.", "A calculation may also rest on runs that weren't added for it."]}}